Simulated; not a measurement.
{"formula": "MgF2", "space_group": "P4_2/mnm", "property": "the gap and the moments in a hybrid functional", "method": {"name": "a hybrid functional, starting from the crystal as relaxed in r²SCAN", "program": "dft", "settings": {"hybrid": "B3LYP"}, "run_in": "B3LYP", "as_run": ["The DFT code calculated the crystal as relaxed in r²SCAN, with no atom moved, in B3LYP, which has 20% exact exchange at every range, with parameters fitted to molecules."], "in_general": "Bands and any moments are made self-consistent in the hybrid from the ground state's magnetic order, with atoms held and without spin–orbit coupling. The less a crystal screens, the more exact exchange it needs. In our tests against 125 nonmagnetic solids' measured gaps, HSE06 was mostly nearer where PBE0 gave under 5 eV, which averaged 0.5 too wide. PBE0 was nearer above. Beyond 6.5 eV both fell short. The DFT code gives the levels and the moments, and our own scripts find the band edges among them."}, "notes": ["The DFT code calculated the crystal as relaxed in r²SCAN, with no atom moved, in B3LYP, which has 20% exact exchange at every range, with parameters fitted to molecules."], "values": {"band_gap_by_B3LYP_in_eV": 9.71}, "structure": {"cell": {"a": 4.622, "c": 3.047}, "sites": [["Mg", "2a", 0, 0, 0], ["F", "4f", 0.3029, 0.3029, 0]], "relaxed_in": "r²SCAN", "starting_structure": "a measured one from the Crystallography Open Database"}, "notes_on_the_results": {"notes": ["Band gap (B3LYP): 9.71 eV, direct, at Γ. r²SCAN's own gap is 8.07 eV, and direct."]}, "run_times": {"this_calculation": ["B3LYP single point with band energies (6 atoms, 108 k-points, bands at 3 k-points): 13 s on 16 vCPUs (AMD EPYC)."]}}